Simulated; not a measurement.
{"formula": "HfTiO4", "space_group": "I4_1md", "property": "electronic permittivity and Born charges", "method": {"name": "HSE06 perturbation theory, with the ions held, on the structure from r²SCAN", "program": "dft", "known_error": "In our tests of HSE06 on 19 crystals without moments, the electronic permittivity was typically 2% from the measured one, and at worst 35% too low."}, "notes": ["The indices and the reflectance, at normal incidence, hold well below the gap and above the vibrations, and the polarisability is by Clausius and Mossotti's relation. A single permittivity is a mean over directions, and the single index and the reflectance follow from the mean electronic permittivity. The principal indices are listed lowest first, and the birefringence is their spread.", "Tensors have x along a and y in the plane of a and b, and a Born tensor is that of the atom at its site's listed position, with a row for each direction of the field. An element's sites are numbered in the structure's order.", "The structure's stability wasn't tested in HSE06.", "The values leave out spin–orbit coupling.", "The remaining notes are on the crystal's structure and ground state.", "The gap in r²SCAN is typically 20 to 30% too narrow, by our tests."], "structure": {"cell": {"a": 6.678, "c": 6.177}, "sites": [["Hf", "4a", 0, 0, 0], ["Ti", "4a", 0, 0, 0.4995], ["O", "8b", 0, 0.1923, 0.2641], ["O", "8b", 0, 0.1966, 0.7374]], "relaxed_in": "r²SCAN", "starting_structure": "a calculated one from the Alexandria database"}, "values": {"electronic_permittivity": 4.99, "refractive_index": 2.23, "principal_refractive_indices": [2.186, 2.186, 2.33], "birefringence": 0.144, "reflectance_below_the_gap": 0.146, "electronic_polarisability_Å3_per_formula_unit": 9.39, "electronic_permittivity_tensor": [[4.78, 0, 0], [0, 4.78, 0], [0, 0, 5.43]], "born_charges_e": [{"site": "Hf", "mean": 5.71, "tensor": [[6.24, 0, 0], [0, 4.25, 0], [0, 0, 6.65]]}, {"site": "Ti", "mean": 6.06, "tensor": [[6.28, 0, 0], [0, 5.43, 0], [0, 0, 6.49]]}, {"site": "O1", "mean": -2.88, "tensor": [[-1.3, 0, 0], [0, -4.1, 0.47], [0, 0.34, -3.24]]}, {"site": "O2", "mean": -3.01, "tensor": [[-1.36, 0, 0], [0, -4.34, -0.47], [0, -0.33, -3.33]]}]}, "measured": ["Measured on HfTiO4 (orthorhombic, Pbcn): refractive index 2.08 (film, at 550 nm, as deposited, XPS Hf:Ti 0.48:0.52).", "Measured on HfTiO4 (orthorhombic, Pbcn): refractive index 2.2 (film, at 550 nm, annealed, XPS Hf:Ti 0.38:0.62)."], "ground_state": {"method": "r²SCAN", "program": "dft", "energy_above_hull_meV_per_atom": 50, "magnetic_order": "none"}, "notes_on_the_results": {"notes": ["The remaining notes are on the crystal's structure and ground state.", "Another structure of this formula, one from the Materials Project in space group P1, lies 21 meV per atom below the crystal."]}, "run_times": {"this_property": ["HSE06 single point (12 atoms, 32 k-points): 13 s on 16 vCPUs (AMD EPYC).", "HSE06 DFPT permittivity and Born charges with their ground state (12 atoms, 32 k-points, further k-points of its own for the field's response): 41 s on 16 vCPUs (AMD EPYC).", "Together these used 14 vCPU-minutes."]}}